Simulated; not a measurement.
{"formula": "Co3FeN4", "space_group": "I-42m", "property": "magnetic ordering temperature, exchange couplings and magnons", "method": {"name": "r²SCAN linear response, with a classical Monte Carlo", "program": "The DFT code and UppASD 6.0.2"}, "notes": ["The spins are turned slightly, with all the electrons free to relax, and the energy is mapped on E = −Σ J e·e over pairs of unit vectors, so a positive J favours parallel spins.", "The model leaves out anisotropy, which can hold a collinear order against a small gain.", "The Curie–Weiss temperature is much rougher than an ordering temperature, and can have the wrong sign where couplings compete.", "A coupling's neighbours are the number of such pairs that an atom of its first site has, on average.", "An element's sites are numbered as they come in the structure.", "The remaining notes are on the crystal's structure and ground state.", "r²SCAN can give a metal moments that are too large, or that the real one lacks, and can choose the wrong order.", "r²SCAN puts the magnetic metals Cr, Fe and Co too low in energy beside many of their compounds, so this crystal's energy above the hull may be too high."], "caution": "The crystal's structure or ground state is in some doubt; see the notes after the results.", "values": {"curie_temperature_K": null, "mean_field_temperature_K": null, "curie_weiss_temperature_K": 154, "model_keeps_the_order": false, "magnon_bandwidth_meV": null, "mean_spins_with_what_they_induce_μB": {"Co1": 1.0, "Co2": 1.3, "Fe": 0.34}, "chief_couplings": [{"pair": "Co1–Fe", "distance_Å": 2.99, "neighbours": 4, "spins": "parallel", "J_meV": -6.04}, {"pair": "Co2–Co2", "distance_Å": 2.99, "neighbours": 4, "spins": "parallel", "J_meV": -2.94}, {"pair": "Co2–Co2", "distance_Å": 4.23, "neighbours": 4, "spins": "parallel", "J_meV": 4.98}, {"pair": "Co2–Co2", "distance_Å": 5.21, "neighbours": 8, "spins": "parallel", "J_meV": -3.46}, {"pair": "Co1–Co2", "distance_Å": 3.0, "neighbours": 8, "spins": "opposed", "J_meV": -2.86}, {"pair": "Co2–Fe", "distance_Å": 3.0, "neighbours": 4, "spins": "opposed", "J_meV": -4.24}, {"pair": "Co1–Co1", "distance_Å": 4.23, "neighbours": 4, "spins": "parallel", "J_meV": 5.51}]}, "structure": {"cell": {"a": 4.225, "c": 8.534}, "sites": [["Co", "2a", 0, 0, 0], ["Co", "4d", 0, 0.5, 0.25], ["Fe", "2b", 0, 0, 0.5], ["N", "8i", 0.2443, 0.2443, 0.3787]], "relaxed_in": "r²SCAN", "starting_structure": "a calculated one from the Alexandria database"}, "ground_state": {"method": "r²SCAN", "program": "dft", "energy_above_hull_meV_per_atom": 129, "magnetic_order": "ferrimagnetic", "kind_of_order_is_decided_in_this_method": false}, "notes_on_the_results": {"notes": ["In this calculation it is a metal.", "All of one atom's couplings add up to: Co1 +2.16, Co2 +76.3, Fe +18.2 meV. In such a sum each counts as positive where it favours this order. The model fades them out between 12 and 24 Å, and each sum is of the faded ones, though the chief couplings are given whole. Couplings that aren't listed change these sums markedly. In the model, parallel spins lie 18 meV per spin above this order, with the structure held.", "Cooled in UppASD, the model ends in another collinear order, 16 meV per spin below this order. That gain is 42.0% of the cooled state's energy. In that state the Co1–Fe pairs at 2.99 Å that are parallel in this order have a mean cosine of −1.00, and the Co2–Co2 pairs at 5.21 Å that are parallel in this order have a mean cosine of −1.00.", "In a classical Monte Carlo (UppASD) the cooled state orders at 380 K, against 430 K in mean field. Since that state isn't the collinear order that was calculated, neither of its temperatures is given as a value. Couplings from small turns may not hold so far from the calculated order, so they suggest only that turning some spins would lower it. Pairs with the small moments of Co1 and Fe carry 54% of the couplings. Such moments change their size as they turn, which the model leaves out, so the temperatures are rough. In a ferrimagnet the Curie–Weiss temperature describes only the susceptibility far above the transition, and says little about the transition itself.", "The response is on a k-mesh of 1,176 points, with a smearing of 0.1 eV.", "A metal's distant couplings converge slowly. In our test on 142 metals of up to 16 atoms, by the force theorem, a k-mesh 1.5 times as fine, with the couplings faded out by 36 Å, changed the mean-field temperature by a median 1%. It changed those stiffnesses and magnon speeds that we would give as values by a median 3%, and one in ten by over 14%, and it reversed the order's stability against small turns in 9 of the metals.", "The remaining notes are on the crystal's structure and ground state.", "The magnetic order is undecided, since the lowest states are too close to rank with confidence."]}, "run_times": {"this_property": ["r²SCAN single point (8 atoms, 200 k-points, spin-polarised, light settings): 6 s on 4 vCPUs (AMD EPYC).", "r²SCAN single point with exchange couplings (8 atoms, 1,176 k-points, spin-polarised): 13 min on 8 vCPUs (Intel Xeon).", "UppASD, classical Heisenberg Monte Carlo temperature scan with the model's ground state (4 spins and 6,092 couplings per cell, supercells of some thousands of spins): 11 min on 4 vCPUs (AMD EPYC).", "Together these used 2.5 vCPU-hours."]}}